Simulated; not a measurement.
{"formula": "MgNiFe4O8", "space_group": "R3m", "property": "piezoelectric response", "method": {"name": "r²SCAN+U (U = 2.4 eV on Ni and 2.5 eV on Fe), from the Berry phases and stresses of strained cells, the Born charges and the vibrations at Γ, at 0 K, with those charges from Berry phases, and with the electronic permittivity in HSE06, in its magnetic order", "program": "dft", "known_error": "In our tests of r²SCAN on three crystals like wurtzite, d₃₃ was 2 to 20% from the measured one, and a soft crystal's coefficients, or those whose electrons' and atoms' parts largely cancel, can be much further off; none of those tests was on a magnet."}, "notes": ["Perturbation theory here doesn't take r²SCAN with spin, so the electronic permittivity, on which k² and g rest in part, is HSE06's. In our tests HSE06's electronic permittivity was 5% below the measured one in MnO, and 7 to 25% below PBEsol+U's in four oxides.", "The coefficients are the independent ones of one domain, in Voigt's notation, with x along a and y in the plane of a and b. e is for a held strain, and d for a free crystal. Both change sign in the inverted crystal.", "The remaining notes are on the crystal's structure and ground state.", "In our tests on oxides, the gap in r²SCAN with a U missed measured ones by 0.5 eV on average, and was about as often too wide as too narrow.", "r²SCAN+U can choose the wrong magnetic order, or give one to a crystal that really has none."], "caution": "Some of these results are doubtful; see the notes after them.", "structure": {"cell": {"a": 5.962, "c": 14.508}, "sites": [["Mg", "3a", 0, 0, 0], ["Ni", "3a", 0, 0, 0.376], ["Fe", "3a", 0, 0, 0.7546], ["Fe", "9b", 0.1641, 0.8359, 0.2114], ["O", "3a", 0, 0, 0.1354], ["O", "3a", 0, 0, 0.6218], ["O", "9b", 0.1596, 0.8404, 0.4646], ["O", "9b", 0.178, 0.822, 0.9545]], "relaxed_in": "r²SCAN+U (U = 2.4 eV on Ni and 2.5 eV on Fe)", "starting_structure": "a calculated one from the Materials Project"}, "values": {"largest_longitudinal_e_C_per_m2": 0.36, "largest_longitudinal_d_pC_per_N": 1.9, "largest_shear_d_pC_per_N": 2.9, "size_of_hydrostatic_d_pC_per_N": 0.3, "largest_longitudinal_g_mV_m_per_N": 18.9, "largest_thickness_coupling_k2_percent": 0.4, "largest_shear_thickness_coupling_k2_percent": 0.7, "largest_clamped_film_e31f_C_per_m2": 0.32, "largest_harvesting_figure_GPa": 0.79, "e_C_per_m2": {"e15": -0.11, "e22": 0.24, "e31": -0.1, "e33": 0.36}, "d_pC_per_N": {"d15": -1.0, "d22": 1.3, "d31": -0.8, "d33": 1.9}, "elastic_constants_GPa": {"C11": 304, "C12": 134, "C13": 122, "C33": 291, "C44": 62.2, "C14": 17.9}}, "ground_state": {"method": "r²SCAN+U", "program": "dft", "energy_above_hull_meV_per_atom": 32, "magnetic_order": "ferrimagnetic"}, "notes_on_the_results": {"notes": ["The longitudinal e is largest in size along c, at +0.36 C/m². Of that, +0.24 comes from the electrons with the atoms held, and +0.12 from the atoms' shifts, to which the vibration at 254 cm⁻¹ (36% Fe, 33% Mg and 25% O, by kinetic energy) gives +0.15.", "A plate's most nearly longitudinal thickness vibration has a coupling k² of up to 0.4%, with the plate's normal along c. Along it, the static permittivity with the cell held is 11.1, and the stiffness against stretching is 291 GPa. A shear thickness vibration's k² is up to 0.7%, with the normal along (x, y, z) = (0.00, −0.58, 0.82). Its motion is along (x, y, z) = (0.00, 0.80, 0.60), with an e of 0.27 C/m² in size and a stiffness at zero field of 90.2 GPa. The static permittivity along that normal is 12.3.", "In a film that its substrate holds in the plane, the transverse coefficient e₃₁,f, which is the charge on its faces for a stretch in the plane, is up to 0.32 C/m² in size, with the film's normal along (x, y, z) = (0.00, −0.98, 0.21). With that normal, e₃₁,f is +0.32 C/m² for a stretch along (x, y, z) = (1.00, 0.00, 0.00), against +0.22 for one across that. Of the +0.32, +0.21 comes from the electrons with the atoms held, and +0.11 from the atoms' shifts, to which the vibration at 343 cm⁻¹ (88% O and 11% Fe, by kinetic energy) gives +0.53. The harvesting figure e₃₁,f²/ε is up to 0.79 GPa, with the normal along (x, y, z) = (0.00, −0.97, 0.23), where the film's relative permittivity is 14.7.", "In size, the largest longitudinal d is 1.9 pC/N, along c. The largest voltage coefficient g of a plate with electrodes on its faces, which is d over the free crystal's permittivity, both along its normal, is 18.9 mV m/N, along c. The largest shear coefficient of any cut is 2.9 pC/N in size, with the field along (x, y, z) = (0.00, −0.61, 0.79), and the shear in a plane that contains the field. The hydrostatic coefficient, which is the polarisation that an equal pressure on all sides gives, is 0.3 pC/N in size. For a field along the polar axis, in whichever sense gives the larger result, the least of the three principal strain coefficients is −0.8 pC/N. That is no further from zero than its error of 0.8 pC/N, so its sign isn't settled.", "For comparison, the crystal was relaxed again and calculated wholly in PBEsol, with a U of 3.5 eV on Fe and 6.2 eV on Ni. Its volume there is 0.2% smaller. Its gap on the k-mesh is then 1.06 eV. That gives a largest longitudinal e of 0.40 C/m² and d of 2.3 pC/N. That relaxation, and any run in PBEsol with phonons or Berry phases, count in this record's times, but not in its values.", "The remaining notes are on the crystal's structure and ground state.", "Another structure of this formula, one from the Materials Project in space group C2/m, lies 32 meV per atom below the crystal."]}, "run_times": {"this_property": ["r²SCAN+U finite-difference Γ-point phonons with their ground state (14 atoms, 5×5×5 k-mesh, spin-polarised): 5.6 min on 16 vCPUs (Intel Xeon).", "r²SCAN+U single point with Berry-phase polarisation, 22 runs (14 atoms, 5×5×5 k-mesh, spin-polarised): 22 to 55 s each on 4 vCPUs (Intel Xeon), summing to 15 min.", "r²SCAN+U single point with Berry-phase polarisation, 6 runs (14 atoms, 5×5×5 k-mesh, spin-polarised): 14 to 32 s each on 16 vCPUs (Intel Xeon), summing to 2.1 min.", "HSE06 single point (14 atoms, 3×3×3 k-mesh, spin-polarised): 24 s on 16 vCPUs (Intel Xeon).", "HSE06 DFPT permittivity and Born charges with their ground state (14 atoms, 3×3×3 k-mesh, further k-points of its own for the field's response, spin-polarised): 4.4 min on 16 vCPUs (Intel Xeon).", "PBEsol+U single point, 2 runs (14 atoms, spin-polarised): 11 s (4×4×4 k-mesh) and 27 s (7×7×7 k-mesh) on 4 vCPUs (Intel Xeon).", "PBEsol+U relaxation (14 atoms, 4×4×4 k-mesh, spin-polarised, 6 steps): 20 s on 4 vCPUs (Intel Xeon).", "PBEsol+U single point with band energies (14 atoms, 7×7×7 k-mesh, bands at 61 k-points, spin-polarised): 24 s on 16 vCPUs (Intel Xeon).", "PBEsol+U single point with band energies (14 atoms, 7×7×7 k-mesh, bands at 19 k-points, spin-polarised): 58 s on 4 vCPUs (Intel Xeon).", "PBEsol+U DFPT Γ-point phonons, permittivity and Born charges with their ground state (14 atoms, 5×5×5 k-mesh, further k-points of its own for the field's response, spin-polarised): 1.8 min on 16 vCPUs (Intel Xeon).", "PBEsol+U single point with Berry-phase polarisation, 5 runs (14 atoms, 6×6×6 k-mesh, spin-polarised): 22 to 66 s each on 4 vCPUs (Intel Xeon), summing to 3.9 min.", "Together these used 5.3 vCPU-hours."]}}